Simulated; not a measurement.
{"formula": "C13H17BrClNO2", "space_group": "P2_1", "property": "effective masses", "method": {"name": "r²SCAN+rVV10 without spin–orbit coupling or phonons, as the bare bands' conductivity masses, averaged over each edge's carriers at 300 K", "program": "The DFT code and BoltzTraP2 26.3.1"}, "notes": ["A carrier's mass is the harmonic mean over directions.", "The distance to the next band is the least at one k-point, among the states within 0.1 eV of the edge.", "A density-of-states mass gives the effective density of states at 300 K, and can lie under the conductivity mass where a band isn't parabolic.", "Values are capped at 50 mₑ. A heavier mass is only rough, and the interpolation's noise can make it far too light.", "Coordinates of k are in the reciprocal axes of the conventional cell.", "The remaining notes are on the crystal's structure and ground state.", "In a crystal of molecules, the gap in r²SCAN+rVV10 was typically 35 to 45% narrower than by G₀W₀ in our tests."], "caution": "Some of these results are doubtful; see the notes after them.", "structure": {"cell": {"a": 8.766, "b": 4.691, "c": 16.423, "beta": 89.34}, "sites": [["C", "2a", 0.0339, -0.0023, 0.2149], ["C", "2a", 0.04, 0.4307, 0.866], ["C", "2a", 0.0807, 0.7364, 0.6543], ["C", "2a", 0.1037, 0.5946, 0.7363], ["C", "2a", 0.1462, 0.6934, 0.5077], ["C", "2a", 0.1653, 0.6591, 0.8723], ["C", "2a", 0.196, 0.6262, 0.5908], ["C", "2a", 0.322, 0.5625, 0.9013], ["C", "2a", 0.3895, 0.2122, 0.3878], ["C", "2a", 0.4126, 0.3598, 0.8467], ["C", "2a", 0.4383, 0.3822, 0.6951], ["C", "2a", 0.4576, 0.5, 0.7681], ["C", "2a", 0.4655, 0.5387, 0.6162], ["H", "2a", 0.0342, 0.1924, 0.367], ["H", "2a", 0.0394, 0.9328, 0.0826], ["H", "2a", 0.0892, 0.2177, 0.8607], ["H", "2a", 0.0914, 0.9673, 0.6596], ["H", "2a", 0.0946, 0.8203, 0.2422], ["H", "2a", 0.1273, 0.8323, 0.9124], ["H", "2a", 0.1711, 0.3988, 0.727], ["H", "2a", 0.1996, 0.3923, 0.5942], ["H", "2a", 0.2916, 0.0742, 0.3781], ["H", "2a", 0.3484, 0.1648, 0.8346], ["H", "2a", 0.3911, 0.7496, 0.915], ["H", "2a", 0.3775, 0.3124, 0.4474], ["H", "2a", 0.3893, 0.3795, 0.3417], ["H", "2a", 0.3905, 0.1686, 0.6909], ["H", "2a", 0.4647, 0.3849, 0.5659], ["H", "2a", 0.5151, 0.2993, 0.8803], ["H", "2a", 0.5051, 0.7133, 0.7728], ["O", "2a", 0.1831, 0.7769, 0.7914], ["O", "2a", 0.3428, 0.7446, 0.6023], ["N", "2a", 0.1081, 0.7434, 0.4422], ["Br", "2a", 0.289, 0.3891, 0.0102], ["Cl", "2a", 0.1715, 0.2839, 0.2038]], "relaxed_in": "r²SCAN+rVV10", "starting_structure": "a measured one from the Crystallography Open Database"}, "values": {"electron_mass_mₑ": 3.6, "electron_masses_by_direction_mₑ": {"at 14° from c": 2.4, "along b": 3.8, "at 14° from the normal to the bc plane": 7.1}, "electron_density_of_states_mass_mₑ": 3.1, "effective_density_of_conduction_states_at_300_K_per_cm3": 1.3e+20, "conduction_bottom_at": "zone-boundary point k = (0.5, 0, 0)", "distance_to_the_next_conduction_band_eV": 0.0, "hole_mass_mₑ": "over 50", "hole_masses_by_direction_mₑ": {"along a": 26, "along b": "over 50", "along c": "over 50"}, "hole_density_of_states_mass_mₑ": 19, "effective_density_of_valence_states_at_300_K_per_cm3": 2.1e+21, "valence_top_at": "near k = (0, 0.29, 0.5)", "distance_to_the_next_valence_band_eV": 0.0}, "ground_state": {"method": "r²SCAN+rVV10", "program": "dft", "energy_above_hull_meV_per_atom": 264, "magnetic_order": "none"}, "notes_on_the_results": {"notes": ["Holes, whose edge lies at a point near k = (0, 0.29, 0.5): 26.2 mₑ along a, 86 along b and 150 along c, with a harmonic mean of 53. Their density-of-states mass, with all bands and valleys, is 18.9 mₑ. At the edge's own wavevector, the next band lies 0.03 eV lower. Among the states within 0.1 eV of the edge, that vertical distance falls to zero.", "HSE06 puts the valence top at Γ, so the holes' masses may differ from these.", "The remaining notes are on the crystal's structure and ground state.", "Its volume ends 5% smaller than in the measured structure from which it began. The calculation leaves out thermal and zero-point expansion."], "on_the_method": {"known_error": "We have no test on crystals of molecules or on bands as narrow as its electrons' and holes', whose masses depend strongly on the functional, and whose real carriers often hop as small polarons."}}, "run_times": {"this_property": ["r²SCAN+rVV10 single point with band energies, 5 runs (70 atoms, 16 k-points): from 22 s (bands at 28 k-points) to 2.2 min (bands at 320 k-points) on 16 vCPUs (AMD EPYC), summing to 7.0 min.", "BoltzTraP2, band interpolation and Boltzmann transport (70 atoms, 6 bands, 251 irreducible k-points): 4 s on 4 vCPUs (AMD EPYC).", "Together these used 1.9 vCPU-hours."]}}